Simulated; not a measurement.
{"formula": "Rh4Al", "space_group": "I4/m", "property": "relaxed structure and formation energy", "method": {"name": "r²SCAN", "program": "dft", "known_error": "On alloys and other crystals with few anions or none in our tests, it missed measured formation enthalpies by 0.05 eV per atom and volumes by 1.5% on average. Its competing phases and elements may have used any of our builds. Put on one zero, their energies agreed within 0.13 meV per atom in nine of ten, but about one magnetic run in fifty ended in another state."}, "notes": ["A learned potential took the relaxation's first steps, and DFT finished it. No distortion of lower symmetry was looked for, except any that an order of spins or orbitals brings, so the crystal may be unstable against one.", "The hull is built from a list of measured and predicted phases of these elements, in the same method. Most of those were relaxed by a learned potential and then loosely by DFT, which in a few left the potential's cell as it was.", "In our tests the cohesive energies of 22 transition metals missed by 0.4 eV per atom on average, and a compound carries its elements' errors in proportion.", "The states at the Fermi level are averaged over about 0.1 eV.", "The formation energy is relative to fcc Rh and fcc Al.", "Our list of phases has no other structure of this formula, so none was compared."], "structure": {"cell": {"a": 5.982, "c": 3.825}, "sites": [["Rh", "8h", 0.1976, 0.3976, 0], ["Al", "2a", 0, 0, 0]], "relaxed_in": "r²SCAN", "before_relaxation": {"source": "a calculated one from the Alexandria database", "space_group": "I4/m", "cell": {"a": 6.045, "c": 3.856}, "sites": [["Rh", "8h", 0.1983, 0.3973, 0], ["Al", "2a", 0, 0, 0]]}}, "values": {"formation_energy_eV_per_atom": -0.408, "energy_above_hull_meV_per_atom": 58, "cohesive_energy_eV_per_atom": 5.48, "band_gap_eV": 0.0, "states_at_fermi_level_per_eV_per_atom": 1.08, "unenhanced_sommerfeld_coefficient_mJ_per_K2_per_mol_of_atoms": 2.54, "density_g_per_cm3": 10.64, "volume_Å3_per_atom": 13.68, "magnetic_order": "none", "dimensions_of_bonding": 3, "is_polar": false, "nearest_neighbours_Å": {"Rh–Al": 2.66}, "neighbours": {"Rh": "3 Al (1 at 2.66 and 2 at 2.70 Å) and 9 Rh (1 at 2.66, 6 at 2.68 and 2 at 2.70 Å) [cuboctahedron]", "Al": "12 Rh (4 at 2.66 and 8 at 2.70 Å) [cuboctahedron]"}, "shortest_distances_of_other_pairs_Å": {"Al–Al": 3.82}, "lowest_mixture_of_other_formulas": [{"formula": "Rh", "share_of_atoms": 0.6}, {"formula": "RhAl", "space_group": "Pm-3m", "share_of_atoms": 0.4, "formation_energy_eV_per_atom": -1.167, "structure_is_from": "the Materials Project"}], "energy_above_that_mixture_meV_per_atom": 58}, "notes_on_the_results": {"notes": ["No lower state came from starting with parallel or opposed spins."]}, "run_times": {"relaxation_and_ground_state": ["The learned potential PET-MAD, first guess at the structure, which DFT may not use (5 atoms): 12 s on 4 vCPUs (Intel Xeon).", "r²SCAN single point, 10 runs: from 5 s (5 atoms, 500 k-points, light settings) to 13 s (5 atoms, 500 k-points, spin-polarised, light settings) on 4 vCPUs (AMD EPYC), summing to 92 s.", "r²SCAN single point (10 atoms, 250 k-points, spin-polarised, light settings): 7 s on 16 vCPUs (AMD EPYC).", "r²SCAN relaxation (5 atoms, 640 k-points, 4 steps): 12 s on 4 vCPUs (AMD EPYC).", "r²SCAN single point with band energies (5 atoms, 640 k-points, bands at 414 k-points): 15 s on 4 vCPUs (AMD EPYC).", "Together these used 11 vCPU-minutes."]}}